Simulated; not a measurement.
{"formula": "Ti2Zn3Ga3", "space_group": "Pmmm", "property": "plasma frequency and Fermi velocity", "method": {"name": "r²SCAN", "program": "The DFT code and BoltzTraP2 26.3.1", "known_error": "In our tests on 28 metals, its plasma frequencies missed the measured ones by 13% in the median and were mostly too high, most of all in the magnets Fe and FeSn, at 1.7 and 2.6 times the measured."}, "notes": ["BoltzTraP2 interpolated the bands from 1956 irreducible k-points. The sums over the Fermi surface are at 300 K, without spin–orbit coupling. The plasma frequency is Drude's, unscreened. All electrons are taken to have one mean free path λ, which isn't calculated. Correlations that make electrons heavier are left out."], "values": {"plasma_frequency_eV": 4.93, "rms_fermi_velocity_1e5_m_per_s": 6.72, "resistivity_times_mean_free_path_1e-16_ohm_m2": 14.6, "lowest_plasma_frequency_eV": 4.8, "highest_plasma_frequency_eV": 5.07, "resistivity_times_mean_free_path_along_best_axis_1e-16_ohm_m2": 13.6, "resistivity_times_mean_free_path_along_worst_axis_1e-16_ohm_m2": 16.9}, "structure": {"cell": {"a": 3.888, "b": 3.94, "c": 7.694}, "sites": [["Ti", "2q", 0, 0, 0.2543], ["Zn", "1e", 0, 0.5, 0], ["Zn", "2t", 0.5, 0.5, 0.243], ["Ga", "1b", 0.5, 0, 0], ["Ga", "1d", 0.5, 0, 0.5], ["Ga", "1g", 0, 0.5, 0.5]], "relaxed_in": "r²SCAN", "starting_structure": "a calculated one from the Open Quantum Materials Database"}, "ground_state": {"method": "r²SCAN", "program": "dft", "energy_above_hull_meV_per_atom": 0, "magnetic_order": "none"}, "notes_on_the_results": {"notes": ["The plasma frequency is 5.07 eV along a, 4.93 along b and 4.80 along c, with a root mean square of 4.93. On their own k-mesh, these sums have 0.30 states per eV and atom at the Fermi level.", "The resistivity times λ is 13.6 × 10⁻¹⁶ Ω m² along a, 13.7 along b and 16.9 along c, with a harmonic mean of 14.6."]}, "run_times": {"this_property": ["r²SCAN single point with band energies (8 atoms, 392 k-points, bands at 117 k-points): 19 s on 4 vCPUs (AMD EPYC).", "r²SCAN single point with band energies, 6 runs (8 atoms, 392 k-points): from 8 s (bands at 300 k-points) to 25 s (bands at 1,956 k-points) on 16 vCPUs (AMD EPYC), summing to 91 s.", "BoltzTraP2, band interpolation and Boltzmann transport, 4 runs (8 atoms, 5 bands): from 9 s (117 irreducible k-points) to 25 s (1,956 irreducible k-points) on 4 vCPUs (Intel Xeon), summing to 52 s.", "Together these used 29 vCPU-minutes."]}}